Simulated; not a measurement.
{"formula": "La5Ti4O15", "space_group": "P2_1/c", "property": "magnetic ground state among collinear orders", "method": {"name": "r²SCAN+U (U = 1.4 eV on Ti)", "program": "dft", "known_error": "On oxides and halides with a U in our tests, it told rightly whether a magnet has a net moment or is an antiferromagnet in 158 of 184, missed measured ordered moments by 0.3 μB on average, and gave an order to 10 of 11 that really have none. Its competing phases and elements may have used one too. Put on one zero, their energies agreed within 0.13 meV per atom in nine of ten, but about one magnetic run in fifty ended in another state."}, "notes": ["The moments are spins alone, and a site's is that within a sphere whose radius is about 0.4 of its atom's shortest bond.", "A label such as Ti2 counts that element's sites, in the structure's order.", "A real form can lie above another if it is made at high pressure or temperature. DFT can also misrank two forms, as r²SCAN puts rutile above anatase, and hcp Co above bcc.", "A U can give moments to a compound with one d electron that really has none, as it does the metal SrVO₃, and VO₂, whose ions really pair."], "caution": "Some of these results are doubtful; see the notes after them.", "values": {"magnetic_order": "ferromagnetic", "kind_of_order_is_decided_in_this_method": false, "net_moment_μB_per_formula_unit": 1.0, "magnetisation_T": 0.039, "site_moments_μB": {"Ti2": 0.03, "Ti3": 0.03, "Ti1": 0.29, "Ti4": 0.32, "O4": -0.03}, "list_of_orders": [{"order": "parallel spins", "energy_meV_per_magnetic_atom": 0}, {"order": "spins opposed in none of the Ti–Ti pairs at 3.92 Å and all at 9.43 Å", "energy_meV_per_magnetic_atom": 0.0}, {"order": "parallel spins (0.3 μB on only half of the Ti)", "energy_meV_per_magnetic_atom": 11.3}, {"order": "spins opposed in 1/3 of the Ti–Ti pairs at 3.92 Å and 2/3 at 9.43 Å", "energy_meV_per_magnetic_atom": 17.0}]}, "structure": {"cell": {"a": 9.61, "b": 5.522, "c": 22.304, "beta": 90.04}, "sites": [["La", "4e", 0.071, 0.2466, 0.2897], ["La", "4e", 0.0865, 0.2469, 0.6089], ["La", "4e", 0.2501, 0.7402, 0.4975], ["La", "4e", 0.4045, 0.2453, 0.7172], ["La", "4e", 0.4182, 0.2458, 0.3918], ["Ti", "4e", 0.0825, 0.249, 0.4485], ["Ti", "4e", 0.2504, 0.7457, 0.342], ["Ti", "4e", 0.2532, 0.7461, 0.6581], ["Ti", "4e", 0.4177, 0.2484, 0.051], ["O", "2a", 0, 0, 0], ["O", "2b", 0.5, 0, 0], ["O", "2c", 0, 0, 0.5], ["O", "2d", 0.5, 0, 0.5], ["O", "4e", 0.0774, 0.7073, 0.8025], ["O", "4e", 0.0855, 0.7188, 0.1024], ["O", "4e", 0.1429, 0.5432, 0.4032], ["O", "4e", 0.1571, 0.0066, 0.197], ["O", "4e", 0.1785, 0.0094, 0.6994], ["O", "4e", 0.1828, 0.032, 0.3958], ["O", "4e", 0.2508, 0.2492, 0.4994], ["O", "4e", 0.3005, 0.0503, 0.8063], ["O", "4e", 0.3171, 0.5173, 0.5933], ["O", "4e", 0.3522, 0.0102, 0.6069], ["O", "4e", 0.369, 0.5329, 0.805], ["O", "4e", 0.4036, 0.7052, 0.4035], ["O", "4e", 0.4259, 0.6922, 0.696]], "relaxed_in": "r²SCAN+U (U = 1.4 eV on Ti)", "starting_structure": "a measured one from the Crystallography Open Database"}, "ground_state": {"method": "r²SCAN+U", "program": "dft", "energy_above_hull_meV_per_atom": 43}, "notes_on_the_results": {"notes": ["Opposed spins lay about as low or lower in the rougher runs, and that order may not have been relaxed in the structure by which parallel spins then gained, so the kind of order isn't decided.", "By their coarse meshes of k-points, the list's energies can be several meV off.", "The crystal's relaxation began in space group P-3c1 with 48 atoms in the primitive cell, and didn't keep that symmetry.", "Another structure of this formula, one built by analogy with a form of BaLa₄Ti₄O₁₅, in space group P2_1/c too but with its atoms arranged differently, lies 37 meV per atom below the crystal.", "The pairs that O bridges at over 140° are Ti–O–Ti at 3.90 Å (180°) and 3.93 Å (179 to 180°).", "This is the lowest state found from 12 collinear starts. The list's distances and energies, per magnetic atom, are from rougher runs with fewer k-points, on the structure to which parallel spins first relaxed. With the two compared states relaxed and with the full k-points, the best other state (spins opposed in 1/3 of the pairs at 3.92 Å and 1/3 at 9.43 Å) lies 16.7 meV per magnetic atom higher. The list leaves out further states, from +21 up. The atoms that count as magnetic here are half of the Ti.", "Parallel spins gain 19.1 meV per magnetic atom by a distortion that changes the crystal's symmetry, to which an opposed order led, and the comparison allows for that.", "The electrons with a U may settle in several states, and this is the lowest that a search found in this cell."]}}